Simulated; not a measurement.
{"formula": "La2CuGaAl6", "space_group": "P4mm", "property": "optical response and colour of a metal", "method": {"name": "r²SCAN", "program": "dft", "known_error": "In our tests on 21 metals, its reflectance near 633 nm missed the measured one by 4 percentage points in the median, but by 19 to 28 in copper, TiN and AuAl₂, and in an earlier test by 38 in VN."}, "notes": ["The spectrum is that of independent particles, without local fields or spin–orbit coupling. The free electrons' damping isn't calculated, but taken as 0.1 eV. The transitions between bands are smeared by 0.1 eV, and their lifetimes, which would smooth peaks and dips, are left out.", "A reflectance is a flat surface's at normal incidence, and the colour is that of its mirror reflection in daylight. They and ε are means over polarisations. The film is free-standing and has that mean ε, and the sunlight is AM1.5G. The sphere is far smaller than the wavelength, and a value for a range is a mean over photon energy. The dip is the lowest clear local minimum from 390 to 750 nm, and its place is only rough.", "r²SCAN misplaces the f levels of La, so the transitions from or to them are unreliable.", "The lowest plasmon is taken as the first energy at which ε₁ rises through zero with an ε₂ under 2, or under 5 if that zero is sharp. The strongest peak of energy loss can lie far higher. Over 8 eV ε₁ often grazes zero, so the plasmon can be many eV wide, and another zero could have counted. Its energy hasn't been tested against measurement."], "values": {"unscreened_plasma_energy_of_free_electrons_eV": 2.91, "least_unscreened_plasma_energy_over_polarisations_eV": 2.53, "polarisation_of_plasmon_and_onset": "across c", "lowest_plasmon_eV": 13.68, "interband_onset_eV": null, "reflectance_percent": {"450 nm": 56, "550 nm": 60, "633 nm": 61, "650 nm": 61}, "permittivity_at_633_nm": {"ε1": -3.3, "ε2": 28}, "dip_in_reflectance": {"wavelength_nm": 470, "reflectance_percent": 55}, "interband_ε2": {"0.5 eV": 92, "0.75 eV": 53, "1 eV": 49, "1.25 eV": 40, "1.5 eV": 31, "2 eV": 27, "3 eV": 21, "5 eV": 8.0}, "plasmonic_quality_−ε1/ε2_at_633_nm": 0.12, "colour_CIELAB": {"L*": 82, "a*": 0, "b*": 3, "C*": 3}, "sunlight_absorbed_by_an_opaque_piece_percent": 37, "daylight_through_a_10_nm_film_percent": 18, "width_of_hyperbolic_range_eV": 0.0, "absorption_of_a_small_sphere_in_water_um2_per_um3": {"400 to 700 nm": 12, "700 to 1350 nm": 4.0}, "mean_interband_ε2_from_800_to_2500_nm": 49}, "structure": {"cell": {"a": 4.296, "c": 10.889}, "sites": [["La", "1a", 0, 0, 0], ["La", "1b", 0.5, 0.5, 0.4973], ["Cu", "1a", 0, 0, 0.3752], ["Ga", "1b", 0.5, 0.5, 0.8834], ["Al", "1a", 0, 0, 0.5984], ["Al", "1b", 0.5, 0.5, 0.1138], ["Al", "2c", 0.5, 0, 0.2586], ["Al", "2c", 0.5, 0, 0.7457]], "relaxed_in": "r²SCAN", "starting_structure": "a guess, made by putting other elements into another crystal's structure, and relaxing or resizing it with learned potentials"}, "ground_state": {"method": "r²SCAN", "program": "dft", "energy_above_hull_meV_per_atom": 0, "magnetic_order": "none"}, "notes_on_the_results": {"notes": ["The free electrons' plasma energy is 2.91 eV (3.1 across c and 2.5 along c). The plasmon is given for light polarised across c, where the crystal conducts best. With the transitions between bands, the lowest plasmon lies at 13.68 eV, where that polarisation's ε₁ rises through zero and ε₂, with the free electrons' part, is 0.23.", "For light polarised across c, the ε₂ of the transitions between bands is already over 1 at 0.3 eV, the lowest energy that is looked at, so no onset is given. A clear window, in which it stays under 1 just above the plasmon, is looked for only where the plasmon lies under 5 eV.", "At 633 nm, depending on the polarisation, it reflects 62% across c and 60% along c, a contrast of 2 points.", "The absorption of a small sphere of it in water has no strong, clear peak between 0.5 and 5 eV, but rises to 61 μm² per μm³ by 5 eV. The sphere's plasmon needs ε₁ near −3.5 and a small ε₂.", "From 0.3 eV, the lowest energy that is looked at, to 1.14 eV, ε₁ is negative for one polarisation and positive for another, and that is the widest of several such stretches. But to count as hyperbolic it has to be larger in size than ε₂ in both, and no such range is 0.05 eV wide. Within that stretch it comes nearest at 0.52 eV, where ε is −34 + 100i across c and 26 + 79i along c."]}, "run_times": {"this_property": ["r²SCAN single point with independent-particle optics (10 atoms, 294 k-points, 82 empty bands, k·p interpolation between the k-points): 19 min on 4 vCPUs (AMD EPYC)."]}}